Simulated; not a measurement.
{"formula": "C12H10CuN4O4", "space_group": "P2_1/c", "property": "relaxed structure and formation energy", "method": {"name": "r²SCAN+rVV10", "program": "dft", "known_error": "On molecular and organic crystals with hydrogen in our tests, none with a Hubbard U, it put 14 formation energies 0.1 eV per atom below their measured enthalpies, and made volumes 5% too small, on average. Its competing phases and elements may have used any of our builds. Put on one zero, their energies agreed within 0.13 meV per atom in nine of ten, but about one magnetic run in fifty ended in another state."}, "notes": ["The hull is built from a list of measured and predicted phases of these elements, in the same method. Most of those were relaxed by a learned potential and then loosely by DFT, which in a few left the potential's cell as it was.", "In our tests the cohesive energies of 22 transition metals missed by 0.4 eV per atom on average, and a compound carries its elements' errors in proportion.", "The formation energy leaves out zero-point energy, which matters with so much hydrogen.", "The cohesive energy is relative to free atoms, and not to free molecules.", "An organic compound can lie far above the hull and still keep, since its bonds change only over high barriers.", "The groups are judged by their atoms' distances, and leave out bonds to metals.", "A label such as C1 counts that element's sites, in the structure's order.", "The formation energy is relative to fcc Cu, graphite, O₂ molecules, N₂ molecules and H₂ molecules.", "Our list of phases has no other structure of this formula, so none was compared.", "r²SCAN binds monovalent Cu in oxides too weakly against divalent Cu and the metal, by about 0.1 eV for each Cu atom in our test against measurement. So it makes Cu₂O unstable against CuO and Cu, though the real one is stable.", "Without a U, the gap in r²SCAN+rVV10 of a compound with moments on an open d shell can be several times too narrow.", "r²SCAN+rVV10 can choose the wrong magnetic order, or give one to a crystal that really has none."], "caution": "Some of these results are doubtful; see the notes after them.", "values": {"formation_energy_eV_per_atom": -0.015, "energy_above_hull_meV_per_atom": 466, "cohesive_energy_eV_per_atom": 4.87, "band_gap_eV": 1.76, "gap_is_direct": true, "least_direct_gap_eV": 1.76, "density_g_per_cm3": 1.88, "volume_Å3_per_atom": 9.65, "magnetic_order": "ferromagnetic", "kind_of_order_is_decided_in_this_method": false, "net_moment_μB_per_formula_unit": 1.0, "covalent_groups_of_non_metals_per_formula_unit": {"C6H5N2O2": 2}, "dimensions_of_bonding": 0, "is_polar": false, "nearest_neighbours_Å": {"C–H": 1.08, "N–N": 1.28, "O–N": 1.29, "C–C": 1.39, "Cu–O": 1.9}, "neighbours": {"Cu": "4 O (2 at 1.90 and 2 at 1.91 Å) [CuO₄ square, angles 82 to 98°]", "C1, C3, C4, C5 and C6": "1 H at 1.08 Å and 2 C at 1.39 Å (C–C–C 119 to 121°)", "C2": "2 C at 1.39 Å and 1 N at 1.43 Å", "O1 and O2": "1 N at 1.29 to 1.32 Å and 1 Cu at 1.90 to 1.91 Å (N–O–Cu 108 to 113°)", "N1": "1 N at 1.28 Å, 1 O at 1.32 Å and 1 C at 1.43 Å", "N2": "1 N at 1.28 Å and 1 O at 1.29 Å (N–N–O 114°)", "H1, H2, H3, H4 and H5": "1 C at 1.08 Å"}, "lowest_mixture_of_other_formulas": [{"formula": "NH4CH2O2N", "space_group": "Ibam", "share_of_atoms": 0.444, "formation_energy_eV_per_atom": -0.731, "structure_is_from": "the Materials Project"}, {"formula": "C", "share_of_atoms": 0.331}, {"formula": "NH4HCO3", "space_group": "Pccn", "share_of_atoms": 0.161, "formation_energy_eV_per_atom": -0.965, "structure_is_from": "the Materials Project"}, {"formula": "N2", "space_group": "P4_2/mnm", "share_of_atoms": 0.032, "formation_energy_eV_per_atom": -0.047, "structure_is_from": "the Materials Project"}, {"formula": "Cu", "share_of_atoms": 0.032}], "energy_above_that_mixture_meV_per_atom": 466}, "structure": {"cell": {"a": 8.054, "b": 5.754, "c": 12.986, "beta": 96.42}, "sites": [["Cu", "2a", 0, 0, 0], ["C", "4e", 0.1803, 0.1209, 0.7037], ["C", "4e", 0.2391, 0.0749, 0.6091], ["C", "4e", 0.2393, 0.1832, 0.2587], ["C", "4e", 0.3561, 0.2181, 0.5693], ["C", "4e", 0.3553, 0.0374, 0.2203], ["C", "4e", 0.4144, 0.0887, 0.126], ["O", "4e", 0.051, 0.7386, 0.0867], ["O", "4e", 0.1695, 0.6321, 0.426], ["N", "4e", 0.1759, 0.6244, 0.0523], ["N", "4e", 0.2395, 0.6862, 0.9703], ["H", "4e", 0.091, 0.0059, 0.7335], ["H", "4e", 0.1929, 0.1449, 0.332], ["H", "4e", 0.4006, 0.1769, 0.4959], ["H", "4e", 0.3995, 0.6156, 0.7636], ["H", "4e", 0.5083, -0.0209, 0.0971]], "relaxed_in": "r²SCAN+rVV10", "before_relaxation": {"source": "a measured one from the Crystallography Open Database", "space_group": "P2_1/c", "cell": {"a": 8.418, "b": 5.676, "c": 13.403, "beta": 94.81}, "sites": [["Cu", "2a", 0, 0, 0], ["C", "4e", 0.1805, 0.1143, 0.7021], ["C", "4e", 0.2366, 0.071, 0.6102], ["C", "4e", 0.2391, 0.1943, 0.2554], ["C", "4e", 0.3522, 0.2122, 0.5739], ["C", "4e", 0.3532, 0.0515, 0.2203], ["C", "4e", 0.4091, 0.1007, 0.1296], ["O", "4e", 0.0499, 0.7391, 0.0848], ["O", "4e", 0.1676, 0.6291, 0.4304], ["N", "4e", 0.1735, 0.6276, 0.0531], ["N", "4e", 0.2362, 0.6898, 0.9738], ["H", "4e", 0.1049, 0.0162, 0.7272], ["H", "4e", 0.2006, 0.1605, 0.3169], ["H", "4e", 0.3908, 0.1801, 0.5123], ["H", "4e", 0.3922, 0.5773, 0.7577], ["H", "4e", 0.4871, 0.005, 0.1057]]}}, "measured": ["Measured at 300 K: a = 8.418 Å, b = 5.676 Å, c = 13.403 Å and β = 94.81° (Elerman et al., Acta Crystallographica C, 1995; COD 2003791). The relaxed volume is 6.3% smaller. In the measured cell, the relaxed fractional coordinates put every atom but H within 0.10 Å of its measured place, and every H within 0.27 Å. A measured place of H is often rough, above all where it was found with X-rays, which hardly see H and put it too near the atom that it is bonded to."], "notes_on_the_results": {"notes": ["DFT reaches this structure both by itself and after a learned potential has taken the relaxation's first steps. No distortion of lower symmetry was looked for, except any that an order of spins or orbitals brings, so the crystal may be unstable against one.", "The lowest orders that were compared lie within 1 meV per magnetic atom of each other, so in this method the crystal would order only below about 10 K, if at all, unless other pairs of spins couple more strongly.", "Its volume ends 6% smaller than in the measured structure from which it began. The calculation leaves out thermal and zero-point expansion.", "The strongest bonds, judged by their lengths, form separate CuC₁₂O₄N₄H₁₀ groups, and the shortest contact between those is H–H at 2.28 Å. Between atoms other than H it is O–N at 3.20 Å.", "The magnetic order is undecided, since the lowest states are too close to rank with confidence.", "The band gap is direct, at Γ. Both edges of the gap belong to the minority spin."]}, "run_times": {"relaxation_and_ground_state": ["The learned potential PET-MAD, first guess at the structure, which DFT may not use (62 atoms): 30 s on 4 vCPUs (AMD EPYC).", "r²SCAN+rVV10 single point, 15 runs: from 8 s (62 atoms, 12 k-points, spin-polarised, light settings) to 40 s (124 atoms, 6 k-points, spin-polarised, light settings) on 16 vCPUs, summing to 5.4 min.", "r²SCAN+rVV10 relaxation, 5 runs (62 atoms, spin-polarised): from 68 s (12 k-points, 10 steps) to 2.1 min (18 k-points, 11 steps) on 16 vCPUs, summing to 8.1 min.", "r²SCAN+rVV10 single point with band energies, 2 runs (62 atoms, 72 k-points, spin-polarised): 74 s (bands at 29 k-points) and 1.9 min (bands at 88 k-points) on 16 vCPUs (Intel Xeon).", "Together these used 4.5 vCPU-hours."]}}